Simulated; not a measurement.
{"formula": "BaBi2O6", "space_group": "P-31m", "property": "Seebeck coefficient against doping and temperature", "of": {"carriers": "holes"}, "method": {"name": "Boltzmann equation at a constant relaxation time, on r²SCAN's bands with spin–orbit coupling", "program": "The DFT code and BoltzTraP2 26.3.1"}, "notes": ["BoltzTraP2 interpolated the bands from 72 k-points that symmetry leaves distinct, and misses further points near the edges by about 3 meV.", "Each mass is that of one parabolic band with as many holes and the same conductivity or Seebeck coefficient.", "The values without an axis are for grains of all orientations side by side.", "While one sign of carrier conducts, the coefficient depends on how the relaxation time changes with energy, and not on its length. The second set of values has scattering in proportion to the density of states, which in doped crystals missed measurements by more, nearly always falling short, and sometimes had the wrong sign.", "Doping only moves the Fermi level in the static crystal's bands, which is crude at 10²¹ per cm³. Phonon drag and polarons are left out, and whether the crystal can be so doped or so heated isn't calculated.", "The remaining notes are on the crystal's structure and ground state.", "The gap in r²SCAN is typically 20 to 30% too narrow, by our tests."], "caution": "Some of these results are doubtful; see the notes after them.", "values": {"net_doping_per_cm3": [1e+18, 1e+19, 1e+20, 1e+21], "seebeck_coefficient_microvolt_per_K": {"300 K": [805, 606, 408, 210], "600 K": [860, 662, 463, 265], "900 K": [896, 698, 499, 301]}, "seebeck_coefficient_with_scattering_by_density_of_states_microvolt_per_K": {"300 K": [778, 580, 382, 188], "600 K": [839, 641, 442, 244], "900 K": [871, 683, 484, 287]}, "seebeck_coefficient_by_axis_microvolt_per_K": {"a": {"300 K": [800, 601, 403, 206], "600 K": [864, 666, 468, 271], "900 K": [906, 708, 510, 312]}, "c": {"300 K": [810, 612, 413, 215], "600 K": [855, 657, 458, 259], "900 K": [884, 686, 487, 288]}}, "conductivity_over_relaxation_time_1e18_per_ohm_m_s": {"300 K": [0.0066, 0.066, 0.66, 6.3], "600 K": [0.0046, 0.046, 0.46, 4.4], "900 K": [0.0035, 0.035, 0.34, 3.3]}, "conductivity_over_relaxation_time_by_axis_1e18_per_ohm_m_s": {"a": {"300 K": [0.0051, 0.051, 0.51, 4.8], "600 K": [0.0035, 0.035, 0.35, 3.4], "900 K": [0.0027, 0.027, 0.27, 2.7]}, "c": {"300 K": [0.0097, 0.097, 0.96, 9.3], "600 K": [0.0068, 0.068, 0.67, 6.5], "900 K": [0.0049, 0.049, 0.49, 4.7]}}, "fermi_level_below_the_valence_band_top_eV": {"300 K": [-0.19, -0.13, -0.07, 0.0], "600 K": [-0.43, -0.31, -0.19, -0.07], "900 K": [-0.68, -0.51, -0.33, -0.14]}, "conductivity_mass_in_electron_masses": {"300 K": [4.2, 4.3, 4.3, 4.5], "600 K": [6.1, 6.1, 6.2, 6.4], "900 K": [8.2, 8.2, 8.2, 8.4]}, "seebeck_mass_in_electron_masses": {"300 K": [11, 11, 11, 10], "600 K": [8.5, 8.5, 8.5, 8.3], "900 K": [7.5, 7.5, 7.5, 7.4]}, "highest_power_factor_over_relaxation_time_1e10_W_per_m_K2_s": {"300 K": 28, "600 K": 31, "900 K": 30}, "doping_at_that_power_factor_per_cm3": {"300 K": 1e+21, "600 K": 1e+21, "900 K": 1e+21}, "seebeck_coefficient_at_that_power_factor_microvolt_per_K": {"300 K": 210, "600 K": 265, "900 K": 301}, "gap_of_these_bands_eV": 1.95}, "structure": {"cell": {"a": 5.606, "c": 5.779}, "sites": [["Ba", "1a", 0, 0, 0], ["Bi", "2d", "1/3", "2/3", 0.5], ["O", "6k", 0.3805, 0, 0.295]], "relaxed_in": "r²SCAN", "starting_structure": "a calculated one, made by putting other elements into a structure from the Materials Project or the Crystallography Open Database and relaxing it with the learned potential PET-OMat"}, "ground_state": {"method": "r²SCAN", "program": "dft", "energy_above_hull_meV_per_atom": 0, "magnetic_order": "none"}, "notes_on_the_results": {"notes": ["The bands have a gap of 1.95 eV, against a gap of 1.92 eV without spin–orbit coupling.", "Within 0.3 eV of their top, the valence bands have maxima at a point near k = (0.15, 0.14, 0.15) (2 valleys), at a point near k = (0.22, −0.11, 0.03) (one valley, 0.06 eV lower), at a point near k = (0.19, 0.19, 0) (6 valleys, 0.14 eV lower), at L (3 valleys, 0.15 eV lower) and further off at other points. Here k is in the reciprocal axes of the conventional cell. Valleys with a barrier of under 15 meV between them count as one.", "At 900 K and light doping, the undoped crystal's own electrons and holes shrink the second set's values, which then hang on the gap.", "The highest power factor is sought among the dopings of 10¹⁷ to 10²¹ per cm³ that give the coefficient the carriers' own sign, and leave the Fermi level within 0.5 eV of the gap. At 300, 600 and 900 K it is still rising at one of those limits.", "The remaining notes are on the crystal's structure and ground state.", "Learned potentials relaxed some other structures of this formula and put them higher, and DFT didn't calculate them, so one may still be lower."], "on_the_method": {"known_error": "In our only tests with gaps over 1 eV in r²SCAN, on three oxides and TiCoSb, whose gaps reach 2.2 eV, it fell short of all 14 measured coefficients, typically by a third."}}, "run_times": {"this_property": ["r²SCAN+SOC single point with band energies, 2 runs (9 atoms, 4×4×4 k-mesh): 10 s (bands at 44 k-points) and 13 s (bands at 61 k-points) on 16 vCPUs (AMD EPYC).", "r²SCAN+SOC single point with band energies (9 atoms, 4×4×4 k-mesh, bands at 3 k-points): 12 s on 4 vCPUs (AMD EPYC).", "BoltzTraP2, band interpolation and Boltzmann transport (9 atoms, 12 bands, 72 irreducible k-points): 9 s on 4 vCPUs (AMD EPYC).", "BoltzTraP2, band interpolation and search for valleys (9 atoms, 12 bands, 72 irreducible k-points): 3 s on 4 vCPUs (AMD EPYC).", "Together these used 7.7 vCPU-minutes."]}}